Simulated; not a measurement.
{"formula": "ScZr2Pd2", "space_group": "P4/mbm", "property": "orbital make-up of the electronic states", "method": {"name": "r²SCAN, with Löwdin's projections of the states", "program": "our DFT code", "known_error": "In our tests on 61 crystals, our DFT code and VASP agreed within 0.05 eV on a centre and 1 point on a share nine times in ten, but another choice of orbitals often changes a share by 10 to 60% of itself, and typically moves a centre by 0.1 eV, or by 0.3 for an early metal's d and 0.7 for a metal's p."}, "notes": ["Our DFT code projects the states on free atoms' orbitals, made orthogonal by Löwdin's method, and our own script averages over energy, so counts and shares are approximate.", "A shell's centre is the mean energy of the middle 80% of its filled states, over all its element's atoms, and its marks are the means around their 10% and 90% points. Its count includes its share of the bonds, so a formally empty shell has one too.", "Energies are from the Fermi level, and states are counted down to −12 eV, or −17 for Sc 3d and Zr 4d. A shell may have gaps between its marks, so its centre is a mean and needn't be a level. Weight in a distant band can pull a mark far out, and the centre too.", "Densities of states are of both spins, and are converged to about 5%, except beside narrow peaks and in dips. Those at the Fermi level are averaged over about 0.1 eV, so beside a steep edge they take in its tail.", "The rest of the states lies in shells that aren't named, such as most elements' outer s, or in no orbital, as between the atoms. Most metals' empty p shells aren't projected on, so their neighbours' counts and shares take in part of that weight.", "The d shell of Sc is wide enough to take in part of the neighbours' states, so its weight in the filled states and at the Fermi level can be too high."], "values": {"filled_shells": {"Sc 3d": {"electrons_per_atom": 1.7, "centre_eV": -1.31, "lower_mark_eV": -4.0, "upper_mark_eV": -0.2}, "Zr 4d": {"electrons_per_atom": 3.0, "centre_eV": -1.95, "lower_mark_eV": -4.6, "upper_mark_eV": -0.2}, "Pd 4d": {"electrons_per_atom": 9.2, "centre_eV": -3.88, "lower_mark_eV": -4.8, "upper_mark_eV": -2.7}}, "states_at_the_fermi_level_per_eV_per_atom": 0.9, "mean_states_per_eV_per_atom_in_ranges_from_the_fermi_level": {"−1.5 to 0 eV": 0.75, "−0.3 to 0 eV": 1.06, "0 to 0.3 eV": 0.85, "0 to 1.5 eV": 1.16}, "shares_at_the_fermi_level_percent": {"Zr 4d": 53, "Sc 3d": 23, "Pd 4d": 8, "the rest": 17}, "states_at_the_fermi_level_per_eV_per_atom_of_its_element": {"Sc 3d": 1.03, "Zr 4d": 1.18, "Pd 4d": 0.17}}, "structure": {"cell": {"a": 7.661, "c": 3.378}, "sites": [["Sc", "2a", 0, 0, 0], ["Zr", "4h", 0.1705, 0.6705, 0.5], ["Pd", "4g", 0.3719, 0.8719, 0]], "relaxed_in": "r²SCAN", "starting_structure": "a calculated one from the Alexandria database"}, "ground_state": {"method": "r²SCAN", "program": "our DFT code", "energy_above_hull_meV_per_atom": 87, "magnetic_order": "none"}, "notes_on_the_results": {"notes": ["Within 1.5 eV of the Fermi level the density of states, per eV and atom and averaged over about 0.1 eV, is highest (1.78) at +1.00 eV. Within 1.5 eV of the Fermi level it is lowest (0.33) at −1.05 eV."]}, "run_times": {"this_property": ["Our DFT code, r²SCAN single point with density of states (10 atoms, 275 k-points, 1,539-point k-mesh for the density of states): 28 s on 16 vCPUs (Intel Xeon)."]}}